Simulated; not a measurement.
{"formula": "CuAsOSe", "space_group": "P2_1", "property": "relaxed structure and formation energy", "method": {"name": "r²SCAN", "program": "dft", "known_error": "On compounds other than oxides and halides in our tests, it missed measured formation enthalpies by 0.06 eV per atom and volumes by 1.6% on average. Its competing phases and elements may have used any of our builds. Put on one zero, their energies agreed within 0.13 meV per atom in nine of ten, but about one magnetic run in fifty ended in another state."}, "notes": ["The hull is built from a list of measured and predicted phases of these elements, in the same method. Most of those were relaxed by a learned potential and then loosely by DFT, which in a few left the potential's cell as it was.", "In our tests the cohesive energies of 22 transition metals missed by 0.4 eV per atom on average, and a compound carries its elements' errors in proportion.", "A label such as Cu1 counts that element's sites, in the structure's order.", "Our list of phases has no other structure of this formula, so none was compared.", "r²SCAN puts Cu's and Ag's filled d levels too high, so such a compound's gap is typically 0.6 to 1.1 eV too narrow, and can close."], "caution": "Some of these results are doubtful; see the notes after them.", "values": {"formation_energy_eV_per_atom": -0.555, "energy_above_hull_meV_per_atom": 83, "cohesive_energy_eV_per_atom": 3.59, "band_gap_eV": 0.93, "gap_is_direct": false, "least_direct_gap_eV": 0.96, "density_g_per_cm3": 5.2, "volume_Å3_per_atom": 18.64, "magnetic_order": "none", "dimensions_of_bonding": 3, "is_polar": true, "nearest_neighbours_Å": {"As–O": 1.79, "Cu–Se": 2.35}, "neighbours": {"Cu1": "4 Se at 2.42 to 2.64 Å and 4 Cu (1 at 2.59 and 3 at 2.73 Å)", "Cu2": "3 Se (1 at 2.35, 1 at 2.36 and 1 at 2.45 Å), 4 Cu (1 at 2.59, 1 at 2.73 and 2 at 3.01 Å) and 1 As at 3.17 Å", "As1": "3 O (1 at 1.79, 1 at 1.80 and 1 at 1.82 Å) [AsO₃ trigonal pyramid]", "As2": "1 O at 1.81 Å, 2 Se at 2.43 and 2.51 Å and 1 Cu at 3.17 Å", "O1 and O2": "2 As at 1.79 to 1.82 Å (120 to 126° apart)", "Se1": "4 Cu at 2.42 to 2.54 Å and 1 As at 2.51 Å", "Se2": "3 Cu (1 at 2.35, 1 at 2.36 and 1 at 2.64 Å) and 1 As at 2.43 Å"}, "lowest_mixture_of_other_formulas": [{"formula": "As2O3", "space_group": "P2_1/c", "share_of_atoms": 0.417, "formation_energy_eV_per_atom": -1.265, "structure_is_from": "the Materials Project"}, {"formula": "CuSe", "space_group": "P-3m1", "share_of_atoms": 0.333, "formation_energy_eV_per_atom": -0.203, "structure_is_from": "our own calculations"}, {"formula": "CuAsSe", "space_group": "Pnma", "share_of_atoms": 0.25, "formation_energy_eV_per_atom": -0.172, "structure_is_from": "the Materials Project"}], "energy_above_that_mixture_meV_per_atom": 83}, "structure": {"cell": {"a": 6.428, "b": 4.37, "c": 10.616, "beta": 89.7}, "sites": [["Cu", "2a", 0.028, 0, 0.0753], ["Cu", "2a", 0.3506, 0.764, 0.9642], ["As", "2a", 0.1614, 0.368, 0.4606], ["As", "2a", 0.3985, 0.1249, 0.707], ["O", "2a", 0.0958, 0.973, 0.4816], ["O", "2a", 0.3003, 0.4248, 0.6058], ["Se", "2a", 0.0804, 1.0129, 0.8377], ["Se", "2a", 0.4117, 0.9856, 0.1618]], "relaxed_in": "r²SCAN", "before_relaxation": {"source": "a calculated one from the Open Quantum Materials Database", "space_group": "P2_1", "cell": {"a": 6.198, "b": 4.453, "c": 11.036, "beta": 91.48}, "sites": [["Cu", "2a", 0.0681, 0, 0.1389], ["Cu", "2a", 0.2773, 0.7402, 0.966], ["As", "2a", 0.1715, 0.3293, 0.4662], ["As", "2a", 0.4046, 0.0764, 0.7173], ["O", "2a", 0.0991, 0.9345, 0.4796], ["O", "2a", 0.3255, 0.3737, 0.6085], ["Se", "2a", 0.0541, 0.9999, 0.8201], ["Se", "2a", 0.454, 0.9541, 0.1391]]}}, "notes_on_the_results": {"notes": ["DFT reaches this structure both by itself and after a learned potential has taken the relaxation's first steps. No distortion of lower symmetry was looked for, except any that an order of spins or orbitals brings, so the crystal may be unstable against one.", "The crystal's relaxation moved far from the starting structure.", "Through its 4 Se, Cu1 shares edges with 3 Cu, and corners with 5 Cu (Cu–Se–Cu 66 to 124°) and 4 As. Through its 3 Se, Cu2 shares an edge with 1 Cu, and corners with 5 Cu (Cu–Se–Cu 66 to 113°) and 3 As. Through its 3 O, As1 shares corners with 3 As (As–O–As 120 to 126°). Through its 1 O and 2 Se, As2 shares corners with 7 Cu and 1 As (As–O–As 126°).", "The formation energy is relative to fcc Cu, black As (not its usual form), O₂ molecules and trigonal Se.", "The CuAsSe in the mixture lies 3 meV per atom below a measured form, which is in space group Pbcn (COD 1528199).", "No moments survive from a start with parallel spins.", "The band gap is indirect, from the zone-boundary point k = (0, 0, 0.5) to a point near k = (0.19, 0, 0.44). At their nearest, the two edges' k-points lie 0.18 Å⁻¹ apart. The least direct gap lies at a point near k = (0.13, 0, 0.46). Here k is in the reciprocal axes of the conventional cell."]}, "run_times": {"relaxation_and_ground_state": ["The learned potential PET-MAD, first guess at the structure, which DFT may not use (16 atoms): 23 s on 4 vCPUs (AMD EPYC).", "r²SCAN single point, 2 runs (16 atoms, 36 k-points, spin-polarised): 32 to 33 s each on 4 vCPUs (AMD EPYC).", "r²SCAN single point (16 atoms, 126 k-points): 14 s on 16 vCPUs (AMD EPYC).", "r²SCAN relaxation (16 atoms, 60 k-points, 7 steps): 23 s on 16 vCPUs (AMD EPYC).", "r²SCAN relaxation (16 atoms, 24 k-points, 9 steps): 39 s on 4 vCPUs (AMD EPYC).", "r²SCAN single point with band energies, 2 runs (16 atoms, 80 k-points): 18 s (bands at 53 k-points) and 35 s (bands at 138 k-points) on 16 vCPUs (AMD EPYC).", "r²SCAN single point with band energies (16 atoms, 80 k-points, bands at 11 k-points): 42 s on 4 vCPUs (AMD EPYC).", "Together these used 35 vCPU-minutes."]}}